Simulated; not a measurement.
{"formula": "Li8HgGa2", "space_group": "R-3m", "property": "optical response and colour of a metal", "method": {"name": "r²SCAN", "program": "dft", "known_error": "In our tests on 21 metals, its reflectance near 633 nm missed the measured one by 4 percentage points in the median, but by 19 to 28 in copper, TiN and AuAl₂, and in an earlier test by 38 in VN."}, "notes": ["The spectrum is that of independent particles, without local fields or spin–orbit coupling. The free electrons' damping isn't calculated, but taken as 0.1 eV. The transitions between bands are smeared by 0.1 eV, and their lifetimes, which would smooth peaks and dips, are left out.", "A reflectance is a flat surface's at normal incidence, and the colour is that of its mirror reflection in daylight. They and ε are means over polarisations. The film is free-standing and has that mean ε, and the sunlight is AM1.5G. The sphere is far smaller than the wavelength, and a value for a range is a mean over photon energy. The dip is the lowest clear local minimum from 390 to 750 nm, and its place is only rough.", "The lowest plasmon is taken as the first energy at which ε₁ rises through zero with an ε₂ under 2, or under 5 if that zero is sharp. The strongest peak of energy loss can lie far higher."], "values": {"unscreened_plasma_energy_of_free_electrons_eV": 5.8, "polarisation_of_plasmon_and_onset": "none, as they are those of the mean ε", "lowest_plasmon_eV": 2.83, "interband_onset_eV": null, "width_of_clear_window_above_plasmon_eV": 0.0, "reflectance_percent": {"450 nm": 36, "550 nm": 82, "633 nm": 84, "650 nm": 84}, "permittivity_at_633_nm": {"ε1": -13, "ε2": 4.5}, "dip_in_reflectance": {"wavelength_nm": 430, "reflectance_percent": 17}, "interband_ε2": {"0.5 eV": 61, "0.75 eV": 46, "1 eV": 23, "1.25 eV": 17, "1.5 eV": 11, "2 eV": 3.8, "3 eV": 3.9, "5 eV": 3.5}, "plasmonic_quality_−ε1/ε2_at_633_nm": 2.9, "colour_CIELAB": {"L*": 92, "a*": -12, "b*": 35, "C*": 37}, "sunlight_absorbed_by_an_opaque_piece_percent": 23, "daylight_through_a_10_nm_film_percent": 61, "width_of_hyperbolic_range_eV": 0.0, "absorption_of_a_small_sphere_in_water_um2_per_um3": {"400 to 700 nm": 44, "700 to 1350 nm": 2.8}, "mean_interband_ε2_from_800_to_2500_nm": 30}, "structure": {"cell": {"a": 4.523, "c": 30.187}, "sites": [["Li", "6c", 0, 0, 0.0923], ["Li", "6c", 0, 0, 0.1785], ["Li", "6c", 0, 0, 0.2678], ["Li", "6c", 0, 0, 0.3659], ["Hg", "3a", 0, 0, 0], ["Ga", "6c", 0, 0, 0.4577]], "relaxed_in": "r²SCAN", "starting_structure": "a calculated one from the Open Quantum Materials Database"}, "ground_state": {"method": "r²SCAN", "program": "dft", "energy_above_hull_meV_per_atom": 10, "magnetic_order": "none"}, "notes_on_the_results": {"notes": ["The free electrons' plasma energy is 5.80 eV (5.8 across c and 5.9 along c). With the transitions between bands, the lowest plasmon lies at 2.83 eV, where the mean ε₁ rises through zero and ε₂, with the free electrons' part, is 2.3. With such a loss a zero counts only if its width is under a fifth of its energy, and this one's width is 0.32 eV.", "Up to 8 eV, the mean ε₂ of the transitions between bands has a local peak of 9.2 at 3.4 eV. It is already over 1 at 0.3 eV, the lowest energy that is looked at, so no onset is given. It is over 1 at the plasmon, so no clear window, in which it would stay under 1, opens there.", "At 633 nm, depending on the polarisation, it reflects 82% across c and 87% along c, a contrast of 5 points.", "Between 0.5 and 5 eV, a small sphere of it in water absorbs with its most prominent peak at 2.61 eV, where its cross-section for each volume is 139 μm² per μm³ and ε is −4.0 + 1.6i for the polarisation that absorbs most. The sphere's plasmon needs ε₁ near −3.5 and a small ε₂.", "From 3.24 eV to 3.71 eV, ε₁ is negative for one polarisation and positive for another. But to count as hyperbolic it has to be larger in size than ε₂ in both, and no such range is 0.05 eV wide. Within that stretch it comes nearest at 3.34 eV, where ε is 2.6 + 7.6i across c and −4.3 + 13i along c."]}, "run_times": {"this_property": ["r²SCAN single point with independent-particle optics (11 atoms, 432 k-points, 91 bands, k·p interpolation between the k-points): 58 s on 4 vCPUs (Intel Xeon)."]}}